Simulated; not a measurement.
{"formula": "SnW3(PO4)6", "space_group": "P1", "property": "electric field gradients and quadrupole couplings", "method": {"name": "r²SCAN+U (U = 3 eV on W)", "program": "dft", "known_error": "In our tests on 74 crystals, none a known magnet or with a U, 83 quadrupole couplings lay typically 10% from the measured ones, but small ones can be far off, and in four salts with nearly degenerate d orbitals Fe's Mössbauer splittings were mostly 1.6 to 3 times too large."}, "notes": ["The gradients are for atoms at rest. Vzz is the tensor's principal value of largest size. A coupling is the size of eQVzz/h, for the isotope's tabulated quadrupole moment Q (Stone, IAEA, INDC(NDS)-0833, 2021). A site's number counts its element's sites in the structure's order.", "Spin–orbit coupling is left out, which can move the gradients at and beside Sn and W. In our tests it moved some heavy elements' by next to nothing, and Bi's in Bi₂Se₃ by over half.", "We haven't compared a gradient at W1, W2 and W3 with measurement, so the known error doesn't cover it.", "The gradients are those of the magnetic state, whose order, uneven filling of the orbitals or slight distortion can give a site a gradient or an asymmetry that the structure's symmetry forbids. Where it makes a site's atoms differ, the largest is given. An NQR line leaves out the hyperfine field of that order, which would split it.", "The remaining notes are on the crystal's structure and ground state.", "The gap in r²SCAN+U may be too narrow, but a U on Mo or W can also open a gap in a crystal that is really a metal.", "The magnetic orders were compared without spin–orbit coupling, which is strong on W, and can change which is lowest.", "r²SCAN+U can choose the wrong magnetic order, or give one to a crystal that really has none.", "With a U, an order of the d orbitals can distort a crystal far more than it really does."], "caution": "The crystal's structure or ground state is in some doubt; see the notes after the results.", "values": {"sites": {"Sn": {"Vzz_1e21_V_per_m2": 1.5, "asymmetry": 0.11}, "W1": {"Vzz_1e21_V_per_m2": 12.1, "asymmetry": 0.23}, "W2": {"Vzz_1e21_V_per_m2": 21.2, "asymmetry": 0.41}, "W3": {"Vzz_1e21_V_per_m2": -26.5, "asymmetry": 0.15}, "P1": {"Vzz_1e21_V_per_m2": 3.75, "asymmetry": 0.7}, "P2": {"Vzz_1e21_V_per_m2": 2.37, "asymmetry": 0.09}, "P3": {"Vzz_1e21_V_per_m2": 1.63, "asymmetry": 0.65}, "P4": {"Vzz_1e21_V_per_m2": 3.16, "asymmetry": 0.4}, "P5": {"Vzz_1e21_V_per_m2": 3.03, "asymmetry": 0.38}, "P6": {"Vzz_1e21_V_per_m2": 1.04, "asymmetry": 0.47}, "O1": {"Vzz_1e21_V_per_m2": 10.9, "asymmetry": 0.07, "Vzz_axis": "towards a neighbouring P", "isotope": "17O", "quadrupole_coupling_size_MHz": 6.75, "highest_NQR_line_MHz": 2.02}, "O2": {"Vzz_1e21_V_per_m2": 11.3, "asymmetry": 0.31, "Vzz_axis": "towards a neighbouring P", "isotope": "17O", "quadrupole_coupling_size_MHz": 7.0, "highest_NQR_line_MHz": 2.06}, "O3": {"Vzz_1e21_V_per_m2": 11.5, "asymmetry": 0.32, "Vzz_axis": "at 15° to its shortest bond (to P)", "isotope": "17O", "quadrupole_coupling_size_MHz": 7.15, "highest_NQR_line_MHz": 2.1}, "O4": {"Vzz_1e21_V_per_m2": 9.84, "asymmetry": 0.08, "Vzz_axis": "towards a neighbouring P", "isotope": "17O", "quadrupole_coupling_size_MHz": 6.09, "highest_NQR_line_MHz": 1.83}, "O5": {"Vzz_1e21_V_per_m2": 11.4, "asymmetry": 0.23, "Vzz_axis": "at 13° to its shortest bond (to P)", "isotope": "17O", "quadrupole_coupling_size_MHz": 7.03, "highest_NQR_line_MHz": 2.09}, "O6": {"Vzz_1e21_V_per_m2": 10.7, "asymmetry": 0.14, "Vzz_axis": "towards a neighbouring P", "isotope": "17O", "quadrupole_coupling_size_MHz": 6.65, "highest_NQR_line_MHz": 1.99}, "O7": {"Vzz_1e21_V_per_m2": 12.1, "asymmetry": 0.23, "Vzz_axis": "at 13° to its shortest bond (to P)", "isotope": "17O", "quadrupole_coupling_size_MHz": 7.47, "highest_NQR_line_MHz": 2.22}, "O8": {"Vzz_1e21_V_per_m2": 11.2, "asymmetry": 0.19, "Vzz_axis": "towards a neighbouring P", "isotope": "17O", "quadrupole_coupling_size_MHz": 6.94, "highest_NQR_line_MHz": 2.07}, "O9": {"Vzz_1e21_V_per_m2": 9.94, "asymmetry": 0.11, "Vzz_axis": "towards a neighbouring P", "isotope": "17O", "quadrupole_coupling_size_MHz": 6.15, "highest_NQR_line_MHz": 1.84}, "O10": {"Vzz_1e21_V_per_m2": 11.2, "asymmetry": 0.23, "Vzz_axis": "towards a neighbouring P", "isotope": "17O", "quadrupole_coupling_size_MHz": 6.91, "highest_NQR_line_MHz": 2.05}, "O11": {"Vzz_1e21_V_per_m2": 10.8, "asymmetry": 0.17, "Vzz_axis": "towards a neighbouring P", "isotope": "17O", "quadrupole_coupling_size_MHz": 6.7, "highest_NQR_line_MHz": 2.0}, "O12": {"Vzz_1e21_V_per_m2": 9.93, "asymmetry": 0.03, "Vzz_axis": "towards a neighbouring P", "isotope": "17O", "quadrupole_coupling_size_MHz": 6.15, "highest_NQR_line_MHz": 1.84}, "O13": {"Vzz_1e21_V_per_m2": 10.6, "asymmetry": 0.04, "Vzz_axis": "towards a neighbouring P", "isotope": "17O", "quadrupole_coupling_size_MHz": 6.58, "highest_NQR_line_MHz": 1.97}, "O14": {"Vzz_1e21_V_per_m2": 10.4, "asymmetry": 0.39, "Vzz_axis": "towards a neighbouring P", "isotope": "17O", "quadrupole_coupling_size_MHz": 6.42, "highest_NQR_line_MHz": 1.87}, "O15": {"Vzz_1e21_V_per_m2": 11.1, "asymmetry": 0.4, "Vzz_axis": "towards a neighbouring P", "isotope": "17O", "quadrupole_coupling_size_MHz": 6.84, "highest_NQR_line_MHz": 1.99}, "O16": {"Vzz_1e21_V_per_m2": 10.4, "asymmetry": 0.12, "Vzz_axis": "towards a neighbouring P", "isotope": "17O", "quadrupole_coupling_size_MHz": 6.44, "highest_NQR_line_MHz": 1.93}, "O17": {"Vzz_1e21_V_per_m2": 10.7, "asymmetry": 0.09, "Vzz_axis": "towards a neighbouring P", "isotope": "17O", "quadrupole_coupling_size_MHz": 6.6, "highest_NQR_line_MHz": 1.98}, "O18": {"Vzz_1e21_V_per_m2": 10.7, "asymmetry": 0.02, "Vzz_axis": "towards a neighbouring P", "isotope": "17O", "quadrupole_coupling_size_MHz": 6.65, "highest_NQR_line_MHz": 1.99}, "O19": {"Vzz_1e21_V_per_m2": 10.5, "asymmetry": 0.09, "Vzz_axis": "towards a neighbouring P", "isotope": "17O", "quadrupole_coupling_size_MHz": 6.47, "highest_NQR_line_MHz": 1.94}, "O20": {"Vzz_1e21_V_per_m2": 11.3, "asymmetry": 0.22, "Vzz_axis": "at 13° to its shortest bond (to P)", "isotope": "17O", "quadrupole_coupling_size_MHz": 7.02, "highest_NQR_line_MHz": 2.08}, "O21": {"Vzz_1e21_V_per_m2": 11.9, "asymmetry": 0.22, "Vzz_axis": "at 13° to its shortest bond (to P)", "isotope": "17O", "quadrupole_coupling_size_MHz": 7.39, "highest_NQR_line_MHz": 2.2}, "O22": {"Vzz_1e21_V_per_m2": 10.5, "asymmetry": 0.2, "Vzz_axis": "towards a neighbouring P", "isotope": "17O", "quadrupole_coupling_size_MHz": 6.48, "highest_NQR_line_MHz": 1.93}, "O23": {"Vzz_1e21_V_per_m2": 11.8, "asymmetry": 0.23, "Vzz_axis": "towards a neighbouring P", "isotope": "17O", "quadrupole_coupling_size_MHz": 7.31, "highest_NQR_line_MHz": 2.17}, "O24": {"Vzz_1e21_V_per_m2": 10.4, "asymmetry": 0.27, "Vzz_axis": "at 12° to its shortest bond (to P)", "isotope": "17O", "quadrupole_coupling_size_MHz": 6.44, "highest_NQR_line_MHz": 1.9}}}, "structure": {"cell": {"a": 8.566, "b": 8.582, "c": 8.921, "alpha": 118.7, "beta": 90.19, "gamma": 119.73}, "sites": [["Sn", "1a", 0, 0, 0], ["W", "1a", 0.2922, 0.5876, 0.8714], ["W", "1a", 0.5013, 0.9992, 0.5053], ["W", "1a", 0.7828, 0.5795, 0.3591], ["P", "1a", 0.1051, 0.7911, 0.1826], ["P", "1a", 0.1808, 0.7939, 0.686], ["P", "1a", 0.3916, 0.5062, 0.1889], ["P", "1a", 0.6162, 0.508, 0.6873], ["P", "1a", 0.6749, 0.0721, 0.1796], ["P", "1a", 0.8945, 0.0743, 0.6809], ["O", "1a", 0.0192, 0.6751, 0.5205], ["O", "1a", 0.0891, 0.274, 0.7309], ["O", "1a", 0.1206, 0.968, 0.1692], ["O", "1a", 0.1419, 0.6496, 0.0135], ["O", "1a", 0.1767, 0.9601, 0.8554], ["O", "1a", 0.1854, 0.6267, 0.7033], ["O", "1a", 0.1948, 0.3221, 0.153], ["O", "1a", 0.2626, 0.8986, 0.3502], ["O", "1a", 0.3688, 0.9243, 0.6551], ["O", "1a", 0.3964, 0.5583, 0.0464], ["O", "1a", 0.4482, 0.7078, 0.3734], ["O", "1a", 0.4565, 0.5422, 0.7436], ["O", "1a", 0.4941, 0.9029, 0.016], ["O", "1a", 0.542, 0.4613, 0.1926], ["O", "1a", 0.5501, 0.2879, 0.6485], ["O", "1a", 0.6265, 0.0624, 0.3448], ["O", "1a", 0.6277, 0.5121, 0.5212], ["O", "1a", 0.739, 0.2902, 0.2188], ["O", "1a", 0.7453, 0.1202, 0.6626], ["O", "1a", 0.7992, 0.6759, 0.845], ["O", "1a", 0.8282, 0.0309, 0.1515], ["O", "1a", 0.8614, 0.8857, 0.4995], ["O", "1a", 0.8774, 0.029, 0.8277], ["O", "1a", 0.9148, 0.6399, 0.183]], "relaxed_in": "r²SCAN+U (U = 3 eV on W)", "starting_structure": "a calculated one from the Materials Project"}, "ground_state": {"method": "r²SCAN+U", "program": "dft", "energy_above_hull_meV_per_atom": 5, "magnetic_order": "ferromagnetic"}, "notes_on_the_results": {"notes": ["By Löwdin's projections, O21's p orbital along the axis of Vzz holds 1.52 electrons, and the two across it 1.81 each on average; O23's p orbital along the axis of Vzz holds 1.52 electrons, and the two across it 1.81 each on average; O7's p orbital along the axis of Vzz holds 1.52 electrons, and the two across it 1.81 each on average. These counts move charge from anions to cations, so they compare only between sites with like neighbours, and to about 0.03 electron. In our tests such counts followed large changes of a gradient, but not always those of about 10%.", "The remaining notes are on the crystal's structure and ground state.", "The crystal's relaxation began in space group R3 with 34 atoms in the primitive cell, and didn't keep that symmetry.", "The electrons with a U may settle in several states, and this is the lowest that a search found in this cell."]}, "run_times": {"this_property": ["r²SCAN+U single point with electric field gradients (34 atoms, 120 k-points, spin-polarised): 3.1 min on 16 vCPUs (AMD EPYC).", "r²SCAN+U single point (34 atoms, 120 k-points, spin-polarised): 3.9 min on 16 vCPUs (AMD EPYC).", "Together these used 1.9 vCPU-hours."]}}